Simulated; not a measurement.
{"material": "amorphous Al₆₄Si₂₆Sr₁₀ oxide", "family": "amorphous high-κ oxides", "design": {"base": "Al", "second": "Si", "second_percent": 26, "third": "Sr", "third_percent": 10, "fourth": null, "fourth_percent": 0, "nitrogen": 0}, "nominal_atomic_percent": {"Al": 24.81, "O": 61.24, "Si": 10.08, "Sr": 3.88}, "method": "One cell of this glass, which learned potentials quenched from the melt and DFT then relaxed. One cell's values scatter about the glass's. Springs kept the hot anions from pairing. So fast a quench leaves more disorder than a real glass has, and the composition may really crystallise or unmix. VASP then calculated the cells in r²SCAN+rVV10 at one k-point, without spin. A cell counts as relaxed if no force is over 0.15 eV/Å. A learned potential proposes how the ions follow a strain or a field, and directions in which it slides are pinned. That can leave one cell's modulus a fifth too high. The moduli are Voigt's averages, an upper bound. Neighbours are counted within 1.32 times the cation's usual distance to its three nearest anions, and their means are over the cations. The mean bond length averages each kind of bond's median. The formation energy is from the elements' crystals and molecules, whose runs had their own cutoff and k-meshes, with no correction. The electrons' responses are plain r²SCAN's. The spectrum is of independent electrons on a finer mesh, with the empty bands raised by HSE06's shift. Tauc's line is fitted where α is 30,000 to 200,000 per cm, and no gap is given where it ends well below the cells' lowest transitions. The index is at 633 nm, from ε∞ in a finite field, with that spectrum's dispersion.", "check_against_measurements": {"summary": "Against measurements on dense films and bulk glasses of oxides and oxynitrides, this method's mean error, and its root-mean-square error in a change, were: density 1% low and 5% (45 cases); Young's modulus 18% low and 21% (29 cases); index 1% high and 3% (34 cases); dielectric constant κ 3% low and 37% (76 cases); Tauc gap 13% low and 23% (31 cases, and 1 with no value). Over amorphous materials of all sorts, they were 1% high and 2% for 50 bond lengths, and 1% high and 13% for 53 coordination numbers. No formation energy or thermal conductivity was compared.", "properties": {"density": {"bar": "met", "least_change_taken_as_resolved": "12%"}, "Young's modulus": {"bar": "missed, with an error in a change of 21% (23% among films), against a bar of 11% and 64% for predicting no change", "least_change_taken_as_resolved": "26%"}, "refractive index": {"bar": "missed, with an error in a change of 4.1% among films, against a bar of 3.5% and 19% for predicting no change", "least_change_taken_as_resolved": "7%"}, "dielectric constant κ": {"bar": "missed, with an error in a change of 37% (45% among films), against a bar of 15% and 90% for predicting no change", "least_change_taken_as_resolved": "57%"}, "Tauc gap": {"bar": "missed, with an error in a change of 23%, against a bar of 9% and 39% for predicting no change", "least_change_taken_as_resolved": "26%"}, "mean bond length": {"bar": "missed, with an error in a change of 2.7% among films, against a bar of 2% and 22% for predicting no change", "least_change_taken_as_resolved": "4%"}, "mean coordination number": {"bar": "missed, with an error in a change of 13% (15% among films), against a bar of 10% and 69% for predicting no change", "least_change_taken_as_resolved": "17%"}}}, "atoms_in_the_cell": {"Al": 26, "O": 63, "Si": 10, "Sr": 4}, "density_g_per_cm3": 2.96, "youngs_modulus_gpa": 101.485, "mean_coordination": 4.6, "mean_bond_length_angstrom": 1.895, "formation_energy_ev_per_atom": -3.18, "static_dielectric_constant": 7.402, "refractive_index": 1.604, "tauc_gap_ev": 5.757, "bulk_modulus_gpa": 79.674, "shear_modulus_gpa": 39.405, "electronic_dielectric_constant": 2.536, "hse06_gap_between_levels_at_gamma_ev": 5.166, "failures": [], "structure_from_the_learned_potential": {"cubic_cell_side_angstrom": 10.954, "positions_angstrom": {"Al": [[4.165, 1.712, 7.298], [3.475, 5.504, 5.281], [6.916, 10.436, 0.627], [1.274, 4.341, 3.652], [4.477, 0.947, 10.384], [8.263, 8.495, 3.088], [10.026, 6.119, 4.829], [3.283, 7.213, 8.374], [0.701, 4.271, 6.572], [5.234, 8.99, 9.993], [2.917, 0.458, 4.385], [4.123, 9.378, 6.435], [3.689, 5.951, 10.562], [9.418, 10.931, 1.495], [7.752, 4.904, 8.886], [8.909, 1.957, 10.109], [3.226, 2.092, 1.886], [6.74, 2.023, 8.349], [1.597, 1.284, 6.512], [0.6, 6.786, 10.362], [5.616, 3.767, 3.598], [5.48, 7.582, 1.832], [9.876, 2.931, 5.415], [2.564, 10.493, 8.289], [0.468, 1.708, 3.285], [0.438, 7.398, 2.607]], "O": [[10.768, 10.343, 0.561], [10.77, 3.187, 3.941], [0.495, 5.243, 7.951], [8.456, 2.016, 5.492], [1.158, 0.73, 4.588], [8.727, 5.889, 7.795], [3.079, 1.717, 0.202], [6.746, 10.944, 5.198], [6.137, 1.98, 6.715], [0.323, 5.882, 3.569], [8.367, 5.885, 4.279], [4.04, 3.491, 7.153], [3.232, 1.575, 5.668], [4.626, 7.379, 9.601], [3.89, 5.973, 7.221], [9.165, 5.464, 1.831], [7.828, 8.649, 4.768], [1.629, 8.497, 3.41], [6.223, 4.953, 7.981], [2.833, 5.347, 3.267], [8.014, 9.573, 7.16], [3.955, 10.218, 9.872], [3.34, 7.257, 5.124], [9.602, 9.861, 9.187], [6.906, 9.627, 9.639], [2.481, 1.492, 8.157], [10.141, 0.691, 2.837], [7.964, 0.809, 8.632], [9.401, 3.19, 0.322], [9.921, 8.054, 3.312], [10.073, 4.629, 5.815], [10.411, 7.156, 6.251], [2.655, 4.83, 0.655], [3.022, 8.702, 7.626], [4.635, 6.101, 1.242], [10.84, 5.232, 10.762], [6.141, 2.235, 4.098], [5.797, 8.852, 0.709], [5.641, 0.617, 0.641], [8.067, 9.798, 1.94], [1.357, 10.177, 9.58], [10.551, 1.323, 9.676], [2.267, 6.674, 9.709], [8.127, 5.441, 10.47], [5.074, 4.945, 4.786], [1.732, 2.837, 2.57], [4.211, 8.249, 2.791], [8.321, 0.652, 0.279], [1.944, 4.552, 5.39], [4.25, 10.838, 7.322], [7.129, 7.182, 2.467], [0.303, 2.538, 6.58], [6.778, 4.557, 2.601], [4.348, 3.503, 2.292], [7.922, 3.144, 9.024], [3.215, 0.567, 2.699], [5.146, 1.807, 9.003], [0.86, 7.591, 0.948], [10.635, 7.405, 8.999], [4.136, 4.637, 9.535], [5.723, 8.669, 6.26], [1.326, 10.558, 6.916], [3.434, 9.747, 4.821]], "Si": [[3.14, 8.333, 3.97], [9.369, 4.796, 0.334], [10.824, 10.677, 9.911], [8.119, 10.165, 8.674], [7.043, 9.525, 5.852], [4.614, 4.666, 8.016], [6.904, 1.604, 5.333], [10.281, 6.444, 7.772], [3.6, 4.945, 1.924], [7.87, 5.666, 2.75]], "Sr": [[2.256, 9.806, 0.935], [6.732, 6.362, 6.048], [1.488, 3.159, 9.924], [10.84, 9.542, 5.351]]}}, "structure_relaxed_by_dft": {"cubic_cell_side_angstrom": 10.951, "positions_angstrom": {"Al": [[4.165, 1.709, 7.298], [3.475, 5.498, 5.278], [6.902, 10.435, 0.641], [1.275, 4.341, 3.648], [4.469, 0.951, 10.382], [8.272, 8.49, 3.081], [10.028, 6.121, 4.829], [3.276, 7.206, 8.365], [0.713, 4.269, 6.572], [5.232, 8.99, 9.984], [2.912, 0.454, 4.389], [4.127, 9.376, 6.443], [3.687, 5.951, 10.555], [9.397, 10.946, 1.505], [7.753, 4.905, 8.878], [8.903, 1.953, 10.101], [3.228, 2.088, 1.885], [6.739, 2.026, 8.348], [1.596, 1.282, 6.524], [0.6, 6.785, 10.357], [5.615, 3.767, 3.579], [5.493, 7.575, 1.824], [9.875, 2.937, 5.419], [2.566, 10.485, 8.3], [0.461, 1.709, 3.286], [0.449, 7.4, 2.608]], "O": [[10.758, 10.371, 0.574], [10.77, 3.191, 3.944], [0.506, 5.252, 7.947], [8.449, 2.026, 5.501], [1.154, 0.725, 4.587], [8.726, 5.893, 7.792], [3.071, 1.719, 0.2], [6.748, 10.938, 5.191], [6.128, 1.975, 6.715], [0.331, 5.886, 3.573], [8.37, 5.877, 4.275], [4.031, 3.484, 7.151], [3.228, 1.567, 5.674], [4.615, 7.38, 9.599], [3.894, 5.969, 7.215], [9.176, 5.456, 1.829], [7.816, 8.632, 4.757], [1.651, 8.501, 3.387], [6.225, 4.943, 7.974], [2.829, 5.351, 3.263], [8.023, 9.572, 7.149], [3.946, 10.219, 9.867], [3.319, 7.248, 5.133], [9.598, 9.855, 9.19], [6.897, 9.62, 9.624], [2.485, 1.482, 8.165], [10.108, 0.706, 2.858], [7.958, 0.809, 8.629], [9.401, 3.181, 0.321], [9.93, 8.058, 3.315], [10.08, 4.633, 5.817], [10.414, 7.16, 6.246], [2.647, 4.829, 0.646], [3.02, 8.703, 7.628], [4.625, 6.105, 1.239], [10.84, 5.226, 10.747], [6.141, 2.24, 4.096], [5.791, 8.854, 0.706], [5.622, 0.616, 0.65], [8.057, 9.8, 1.944], [1.355, 10.17, 9.588], [10.543, 1.325, 9.658], [2.263, 6.672, 9.703], [8.126, 5.436, 10.467], [5.073, 4.944, 4.769], [1.735, 2.83, 2.573], [4.252, 8.235, 2.82], [8.305, 0.655, 0.276], [1.95, 4.546, 5.384], [4.257, 10.837, 7.324], [7.143, 7.176, 2.453], [0.308, 2.537, 6.579], [6.774, 4.555, 2.58], [4.339, 3.501, 2.287], [7.93, 3.145, 9.015], [3.214, 0.564, 2.703], [5.148, 1.807, 9.005], [0.859, 7.591, 0.944], [10.63, 7.411, 9.0], [4.136, 4.636, 9.532], [5.721, 8.662, 6.264], [1.324, 10.554, 6.923], [3.438, 9.743, 4.829]], "Si": [[3.153, 8.328, 3.975], [9.372, 4.789, 0.331], [10.818, 10.678, 9.913], [8.116, 10.159, 8.67], [7.043, 9.515, 5.846], [4.613, 4.659, 8.011], [6.899, 1.602, 5.332], [10.281, 6.449, 7.77], [3.591, 4.946, 1.919], [7.874, 5.658, 2.742]], "Sr": [[2.248, 9.803, 0.94], [6.731, 6.353, 6.038], [1.478, 3.168, 9.922], [10.841, 9.538, 5.372]]}}, "run_times": ["melt and quench on the learned potential PET-MAD-S 1.6 (with VASP's single points, to correct its pressure), 6 runs (96 to 103 atoms): 2,880 to 6,431 s each on 4 vCPUs (AMD EPYC, Intel Xeon).", "r²SCAN+rVV10 relaxation in VASP, 6 runs (96 to 103 atoms): 230 to 527 s each on 16 vCPUs (AMD EPYC).", "r²SCAN response to a field in VASP, 4 runs (98 to 103 atoms): 443 to 1,109 s each on 16 vCPUs (AMD EPYC, Intel Xeon).", "r²SCAN+rVV10 force constants in VASP, 4 runs (98 to 103 atoms): 545 to 684 s each on 16 vCPUs (AMD EPYC).", "r²SCAN+rVV10 elastic constants in VASP, 6 runs (96 to 103 atoms): 619 to 1,090 s each on 16 vCPUs (AMD EPYC, Intel Xeon).", "HSE06 levels in VASP, 4 runs (98 to 103 atoms): 93 to 175 s each on 16 vCPUs (AMD EPYC, Intel Xeon).", "r²SCAN optical spectrum in VASP, 4 runs (98 to 103 atoms): 548 to 758 s each on 16 vCPUs (AMD EPYC)."]}